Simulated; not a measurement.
{"formula": "LiSrB3S6", "space_group": "Cc", "property": "refractive index and optical absorption", "method": {"name": "r²SCAN by independent particles, moved to HSE06's gap, without excitons, local fields, phonons or spin–orbit coupling", "program": "dft", "known_error": "In our tests on 54 crystals with direct gaps over 1.2 eV, it missed the refractive index measured below the gap by 3% on average, while Abbe numbers were about a quarter too high, and absorption near the edge was often only half the measured."}, "notes": ["Local fields, which are strong in a molecule or a molecular ion, would lower the index most along its bonds, and can halve the birefringence.", "The onsets share the error of HSE06's gap. In our tests on 150 semiconductors to which it gave 1 to 4 eV, HSE06 missed the measured gap by 0.3 eV on average, and was up to about 1 eV too narrow in ionic ones.", "Coordinates of k are in the reciprocal axes of the conventional cell.", "The remaining notes are on the crystal's structure and ground state.", "The gap in r²SCAN is typically 20 to 30% too narrow, by our tests."], "values": {"refractive_index_at_long_wavelengths": 2.08, "electronic_permittivity": 4.31, "refractive_index_at_589_nm": 2.16, "refractive_index_at_589_nm_by_polarisation": {"at 13° from c": 1.87, "along b": 2.28, "at 14° from a": 2.29}, "birefringence_at_long_wavelengths": 0.363, "birefringence_at_589_nm": 0.421, "abbe_number": 18, "onset_of_direct_absorption_at_1_per_μm_eV": 4.03, "onset_above_band_gap_eV": 0.11, "onset_of_direct_absorption_at_10_per_μm_eV": 4.19, "direct_absorption_at_589_nm_per_μm": 0, "efficiency_of_an_ideal_solar_cell_0.5_μm_thick_by_direct_absorption_percent": 0.0}, "structure": {"cell": {"a": 15.004, "b": 8.747, "c": 7.938, "beta": 116.83}, "sites": [["Li", "4a", 0, 0.1065, 0], ["Sr", "4a", 0.1612, 0.3802, 0.4601], ["B", "4a", 0.2007, 0.0387, 0.8903], ["B", "4a", 0.3268, 0.3201, 0.9063], ["B", "4a", 0.4226, 0.0068, 0.9948], ["S", "4a", 0.0296, 0.392, 0.0381], ["S", "4a", 0.0872, 0.0488, 0.3564], ["S", "4a", 0.2043, 0.246, 0.8622], ["S", "4a", 0.3058, 0.0892, 0.4465], ["S", "4a", 0.3235, 0.4839, 0.343], ["S", "4a", 0.4422, 0.212, -0.0025]], "relaxed_in": "r²SCAN", "starting_structure": "a measured one from the Crystallography Open Database"}, "ground_state": {"method": "r²SCAN", "program": "dft", "energy_above_hull_meV_per_atom": 0, "magnetic_order": "none"}, "notes_on_the_results": {"notes": ["Every transition is moved up by 0.69 eV, which makes the least direct gap 4.01 eV, as in HSE06. The band gap in HSE06 is 3.92 eV, and without phonons nothing is absorbed between the two.", "The transition across r²SCAN's least direct gap, at a point near k = (0.34, 0.41, −0.27), is weak: its Kane energy 2|p|²/m is 0.05 eV, as a mean over polarisations. The first transition at that point whose mean Kane energy is 1 eV or more lies 0.66 eV higher.", "The polarisations' onsets lie close together: their spread, from where one reaches 1 per μm to where all do, is 0.06 eV.", "Up to 11 eV, the mean ε₂, smoothed, has peaks of 6.9 at 4.7 eV and 6.8 at 7.9 eV."]}, "run_times": {"this_property": ["HSE06 single point with band energies (22 atoms, 16 k-points, bands at 6 k-points): 46 s on 16 vCPUs (AMD EPYC).", "r²SCAN single point with independent-particle optics, 2 runs (22 atoms, 48 k-points): 39 s (1 k-point for the optics, 51 empty bands) and 9.5 min (98 empty bands) on 4 vCPUs (AMD EPYC).", "Together these used 53 vCPU-minutes."]}}